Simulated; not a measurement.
{"formula": "CaMnSe2", "space_group": "R-3m", "property": "lattice thermal conductivity", "of": {"temperature_K": 600}, "method": {"name": "the phonons' Boltzmann equation with three-phonon, four-phonon and isotope scattering but none by spins, and wave-like tunnelling between branches, on forces from r²SCAN", "program": "The DFT code, phono3py 4.13 and FourPhonon 1.3, with our own scripts for the force constants", "known_error": "In our test of r²SCAN near 300 K on 7 crystals with such strongly damped phonons, it was typically a factor of 1.4 from the measured value, and mostly too low. None of those was a metal or a magnet, or held hydrogen."}, "notes": ["The crystal is taken as perfectly ordered, and any mixing of its elements on one kind of site, as in a solid solution, would usually lower the conductivity, and greatly if their masses differ widely.", "The conductivity is a mean over directions, for the perfect lattice as it is at 0 K, whether or not that survives to this temperature.", "The force constants were fitted to the forces in 40 randomly displaced supercells, with Born charges found by perturbation theory with PBEsol+U, on the crystal as relaxed in that, with a U of 3.9 eV on Mn.", "The strongest bonds set the cubic forces' share, which says little of a loosely held atom.", "The carriers' medians are weighted by the heat that each mode carries, and that of the free path needn't be the product of the other two. These medians follow whichever modes still carry the heat, so more scattering can raise them.", "Branches are counted from the lowest at each wavevector.", "The phonons' mesh has 3,249 wavevectors, and a listed mode's share of the heat is that of all its equivalent wavevectors together. The modes nearest Γ also stand for the longer waves that the mesh misses, so their shares, and those of the lowest frequencies, depend on the mesh. The four-phonon rates are sampled at random, so the lifetime and share of a mode that is scattered mostly that way can be far off.", "Tunnelling between branches is in the conductivity, and is left out of the shares of the heat and of the medians.", "The heat capacity and the diffusivity too are the vibrations' alone.", "Wavevectors q are in the reciprocal axes of the conventional cell.", "The remaining notes are on the crystal's structure and ground state.", "r²SCAN can choose the wrong magnetic order, or give one to a crystal that really has none."], "caution": "Some of these results are doubtful; see the notes after them.", "structure": {"cell": {"a": 4.033, "c": 19.627}, "sites": [["Ca", "3a", 0, 0, 0], ["Mn", "3b", 0, 0, 0.5], ["Se", "6c", 0, 0, 0.2426]], "relaxed_in": "r²SCAN", "starting_structure": "a calculated one from the Materials Project"}, "values": {"conductivity_W_per_m_K": 1.3, "conductivity_by_axis_W_per_m_K": {"a": 1.2, "b": 1.2, "c": 1.5}, "isotopically_pure_conductivity_W_per_m_K": 1.3, "conductivity_in_100_nm_grains_W_per_m_K": 1.2, "conductivity_by_axis_within_one_100_nm_grain_W_per_m_K": {"a": 1.1, "b": 1.1, "c": 1.3}, "frequency_below_which_heat_is_carried_in_100_nm_grains_cm-1": {"50%": 80, "90%": 152}, "percent_of_heat_by_the_lowest_three_branches_in_100_nm_grains": 61, "lattice_thermal_diffusivity_mm2_per_s": 0.74, "isochoric_heat_capacity_MJ_per_m3_K": 1.78, "heat_carriers": {"median_free_path_nm": 3.0, "median_speed_km_per_s": 2.2, "median_lifetime_ps": 1.4, "percent_of_heat_capacity_that_carries_half_the_heat": 3.4}, "frequency_below_which_heat_is_carried_cm-1": {"50%": 72, "90%": 147}, "percent_of_heat_by_frequency_cm-1": {"0 to 25": 13, "25 to 50": 20, "50 to 75": 19, "75 to 100": 17, "100 to 125": 13, "125 to 150": 8, "150 to 175": 2, "175 to 200": 2, "200 to 225": 3, "over 225": 3}, "percent_of_heat_by_branch": {"1": 24, "2": 19, "3": 22, "4": 9, "5": 6, "6": 4, "7 to 12": 15}, "modes_that_carry_the_most_heat": [{"branch": 3, "at": "q = (0, 0, 1/3)", "equivalent_wavevectors": 2, "frequency_cm-1": 27, "speed_km_per_s": 4.7, "lifetime_ps": 27, "percent_of_heat": 3.4}, {"branch": 2, "at": "q = (1/19, 0, 1/3)", "equivalent_wavevectors": 6, "frequency_cm-1": 20, "speed_km_per_s": 2.6, "lifetime_ps": 38, "percent_of_heat": 3.3}, {"branch": 3, "at": "q = (1/19, 0, 0)", "equivalent_wavevectors": 6, "frequency_cm-1": 24, "speed_km_per_s": 4.7, "lifetime_ps": 9.4, "percent_of_heat": 2.7}, {"branch": 1, "at": "q = (0, 1/19, 1/3)", "equivalent_wavevectors": 6, "frequency_cm-1": 20, "speed_km_per_s": 2.6, "lifetime_ps": 27, "percent_of_heat": 2.4}, {"branch": 1, "at": "q = (1/19, 1/19, 2/3)", "equivalent_wavevectors": 12, "frequency_cm-1": 37, "speed_km_per_s": 2.4, "lifetime_ps": 19, "percent_of_heat": 2.0}, {"branch": 3, "at": "q = (0, 1/19, 1/3)", "equivalent_wavevectors": 6, "frequency_cm-1": 36, "speed_km_per_s": 4.7, "lifetime_ps": 5.0, "percent_of_heat": 1.4}, {"branch": 2, "at": "q = (2/19, 0, 1/3)", "equivalent_wavevectors": 6, "frequency_cm-1": 30, "speed_km_per_s": 2.4, "lifetime_ps": 24, "percent_of_heat": 1.4}, {"branch": 1, "at": "q = (1/19, 0, 1/3)", "equivalent_wavevectors": 6, "frequency_cm-1": 20, "speed_km_per_s": 2.6, "lifetime_ps": 13, "percent_of_heat": 1.1}], "heat_capacity_weighted_anharmonic_linewidth_percent_of_frequency": 7.6, "that_linewidth_without_four_phonon_scattering_percent": 4.0, "cubic_forces_at_classical_thermal_displacements_percent_of_harmonic": 30, "four_phonon_percent_of_heat_carrying_phonons_scattering": 31, "tunnelling_percent_of_conductivity": 21}, "ground_state": {"method": "r²SCAN", "program": "dft", "energy_above_hull_meV_per_atom": 59, "magnetic_order": "antiferromagnetic"}, "notes_on_the_results": {"notes": ["The forces are those of the antiferromagnetic state that was calculated, at 0 K. Its spins then have less symmetry than the crystal, so the fit averages the force constants over their domains, and misses the harmonic forces by 2.4%. Heat that the spins carry is left out, and so is their scattering of phonons. That scattering would lower the lattice's part, above all where the spins are disordered. In our test at 300 K, MnF₂, MnO and MnTe, and NiO and Fe₂O₃ with a U, came out at 0.7 to 1.4 times their measured conductivities, but Cr₂O₃ at 3.4 times.", "The conductivity would be 55% higher without four-phonon scattering, and 1% higher in the relaxation-time approximation.", "Our own correction for the longest sound waves, which phono3py's mesh samples poorly, gives 6% of the conductivity.", "The grains' walls are taken to scatter every phonon. The conductivity in grains includes 0.28 W/(m K) of tunnelling, which was calculated again with the walls' scattering added to the modes' widths. The values by axis within one grain include tunnelling.", "Tunnelling isn't calculated again for the mean values without four-phonon scattering and with one isotope of each element, but is held at 0.28 W/(m K).", "By the fitted force constants, the lowest optical mode at Γ is 107 cm⁻¹, moving the atoms mostly perpendicular to c, with 77% of its kinetic energy on Mn and 13% on Se; and the lowest mode of the waves that double the cell, at q = (0, 0, 3/2), is 66 cm⁻¹, moving the atoms mostly perpendicular to c, with 61% of its kinetic energy on Mn and 39% on Se. A mode can be low because its atoms are heavy, so these shares needn't show which atom is held most loosely.", "At 600 K its phonons are strongly damped. Heat then also shifts their frequencies, which is left out, and can change the value by a third or more.", "A separate calculation of its harmonic spectrum, by frozen waves, found no imaginary mode at its own wavevectors.", "The remaining notes are on the crystal's structure and ground state.", "Without a U, the gap in r²SCAN of a compound with moments on an open d shell can be several times too narrow."]}, "run_times": {"this_property": ["Drawing of randomly displaced supercells: 1 s on 4 vCPUs (Intel Xeon).", "r²SCAN single point, 44 runs (spin-polarised): from 11 s (48 atoms, 4 k-points) to 2.2 min (80 atoms, 12 k-points) on 16 vCPUs (AMD EPYC), summing to 38 min.", "PBEsol+U single point (16 atoms, 30 k-points, spin-polarised): 18 s on 4 vCPUs (AMD EPYC).", "PBEsol+U single point (16 atoms, 120 k-points, spin-polarised): 13 s on 16 vCPUs (AMD EPYC).", "PBEsol+U relaxation (16 atoms, 30 k-points, spin-polarised, 5 steps): 15 s on 16 vCPUs (AMD EPYC).", "PBEsol+U single point with band energies, 3 runs (16 atoms, 120 k-points, spin-polarised): from 13 s (bands at 11 k-points) to 29 s (bands at 77 k-points) on 16 vCPUs (AMD EPYC), summing to 65 s.", "PBEsol+U DFPT permittivity and Born charges with their ground state (16 atoms, 48 k-points, further k-points of its own for the field's response, spin-polarised): 91 s on 16 vCPUs (AMD EPYC).", "phono3py and FourPhonon, phonon Boltzmann transport with three-phonon scattering and randomly sampled four-phonon processes, after a fit of force constants to given forces (4 atoms, 3,249 three-phonon q-points): 2.8 min on 16 vCPUs (AMD EPYC).", "Together these used 12 vCPU-hours."]}}